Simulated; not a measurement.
{"material": "amorphous Al₂O₃ on InAs", "family": "amorphous insulators on silicon, germanium and other cubic channels", "design": {"channel": "InAs", "host": "Al", "guest": null, "share": 0.1, "nitrogen": 0}, "what": "band alignment of amorphous Al₂O₃ and InAs(001), as the mean of 10 stacks", "method": "A stack is periodic, with two abrupt interfaces on InAs(001), and has no native oxide, interlayer or hydrogen. No fixed charge is added. Both of the channel's faces end in In. The insulator has just enough extra anions to take the electrons of the faces' cut bonds. The insulator was melted and quenched between the faces by the learned potential PET-MAD, with every mass set to 25 u, under restraints that keep the channel whole, its back bonds free of anions, the anions apart and the film unpolarised. Then r²SCAN relaxed it for up to about eight steps at one k-point, with the channel's inner planes held, and lined up the two sides by the potentials at their atoms. The insulator's edges are medians over 6 cells of the glass alone, which PET-MAD quenched and r²SCAN relaxed. They are from PBE0 with 1/ε∞ of exact exchange, in one snapshot of PET-MAD's zero-point and 300 K vibrations. The channel's edges are HSE06's at r²SCAN's lattice, with the valence edge raised as spin–orbit coupling raises r²SCAN's. The code is our DFT code, but for the channel's lattice and spin–orbit shift and the glass's ε∞, which are VASP's. VASP is version 6.6.1, in our patched build r9 for the channel, and our patched build r10 for the permittivity. Stacks and cells of the glass are tested by their structures, with limits of our own, and those that fail are left out of the means. A stack fails if no chain of bonds leads through its insulator, if it holds a molecule of N₂, or if it partly crystallised. A cell of the glass fails for either of the last two reasons, and also counts as partly crystallised if neighbouring cations' bond-order vectors q₆ overlap by over 0.5 on average. One with a bond between two anions is also run in r²SCAN on 2×2×2 k-points, and fails unless it has a gap of at least 0.5 eV there. Any that fail several tests are counted under only one. The method's own check against measurements was made without these tests. PET-MAD gives forces in two ways, as the gradient of its energy and by a quicker direct prediction, which needn't agree with it. The glass alone was quenched with the gradient. The stacks, and the glasses in the method's own check against measurements, were quenched with the direct forces. On average, the middles of the stacks' films are 93% as dense as the glass. The optical permittivity is from r²SCAN in VASP.", "check_against_measurements": {"summary": "This method failed its check, against internal photoemission from one group on 12 channels and photoemission from seven groups on silicon. Between channels, a change in the insulator's conduction edge over the channel's valence edge was 0.68 eV off (root mean square), where 0.5 was allowed and predicting no change gives 0.70. A change of insulator was 0.69 eV off for electrons, against 0.64, and 0.87 for holes, against 0.92. Without silica, both were about twice as far off as predicting no change. Against internal photoemission, the conduction edges of insulators other than silica lay 0.5 eV too low on silicon, on average, and 0.5 eV too high on germanium. Barriers for holes were 0.7 eV too high on average, and Al₂O₃'s and HfO₂'s on silicon 0.9 to 2.3 eV too high. Nine of the alloy channels weren't compared, SiGe among them. The channel's gap, which the barrier for electrons subtracts, is unchecked, as are the density, the permittivity and the bonds.", "properties": {}}, "caveats": ["The potential feels no long-range field, and it sets where the ions near the interface end up, and so the interface's dipole. Melting eight pairs again in r²SCAN moved their mean barriers by up to 0.7 eV, and the standard errors leave that out.", "A stack has a gap if r²SCAN gives it over 0.3 eV at its one k-point. The others are averaged in, and the mean is unsound if they are the majority.", "By our own rule, a cell is partly crystallised if its cations' strongest Bragg peak is over half a perfect crystal's. Glassy ones have 0.15 to 0.4 of it, and some lie between.", "The hybrid's gaps of these glasses can miss those of real films by about 2 eV either way. Silica's is 9.9 eV against a measured 8.9 (Afanas'ev and Stesmans, 2000)."], "against_photoemission": "In this design's mean, the insulator's conduction edge over the channel's valence edge is within 0.1 eV of one group's measured value, and the barrier for holes is 0.91 eV above what follows from that group's gap of the insulator.", "percent_of_stacks_with_a_gap": 100.0, "channel_gap_ev": 0.236, "values": {"electron_barrier_ev": 3.267, "hole_barrier_ev": 3.514, "insulator_gap_ev": 7.017, "density_g_cm3": 3.015, "optical_permittivity": 2.713}, "standard_errors_of_sampling": {"electron_barrier_ev": 0.081, "hole_barrier_ev": 0.112, "insulator_gap_ev": 0.082, "density_g_cm3": 0.067, "optical_permittivity": 0.039}, "standard_deviation_between_stacks_ev": 0.252, "with_the_glass_edges_from": {"r2scan": {"electron_barrier_ev": 2.473, "hole_barrier_ev": 1.614}, "hse06": {"electron_barrier_ev": 2.684, "hole_barrier_ev": 2.47}, "dielectric_dependent_pbe0_at_rest": {"electron_barrier_ev": 3.415, "hole_barrier_ev": 3.704}}, "tests_of_the_structures": {"stacks": {"calculated": 10, "passed": 10}, "cells_of_the_glass": {"calculated": 6, "passed": 6}}, "definitions": "The barrier for holes is the channel's valence edge less the insulator's, and that for electrons is the insulator's conduction edge less the channel's. By our own rule, the glass's valence edge passes over one filled level for every 20 anions, which in oxides usually puts it 0.2 to 0.7 eV under the highest, and with nitrogen can put it further. Its conduction edge passes over up to as many empty levels that are spread over fewer than ten atoms.", "run_times": ["r²SCAN and HSE06 on the channel's crystal in our DFT code (8 atoms): 52 s on 16 vCPUs (AMD EPYC).", "melt and quench of the insulator on the channel with PET-MAD, 10 runs (285 atoms): 770 to 1,747 s each on 16 vCPUs (AMD EPYC, Intel Xeon).", "r²SCAN relaxation of the stack in our DFT code, 10 runs (285 atoms): 229 to 521 s each on 16 vCPUs (AMD EPYC, Intel Xeon).", "melt, quench and vibrations of the glass with PET-MAD, on its energy's gradient, 6 runs (125 atoms): 4,815 to 4,886 s each on 4 vCPUs (AMD EPYC).", "r²SCAN relaxation of the glass in our DFT code, 6 runs (125 atoms): 53 to 286 s each on 16 vCPUs (AMD EPYC).", "levels of the glass in our DFT code, once with HSE06 and twice with dielectric-dependent PBE0, 6 runs (125 atoms): 140 to 307 s each on 16 vCPUs (AMD EPYC, Intel Xeon)."]}